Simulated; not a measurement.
{"formula": "MgNiSnO(PO4)2", "space_group": "Pnma", "property": "effective masses", "method": {"name": "r²SCAN+U without spin–orbit coupling or phonons, as the bare bands' conductivity masses, averaged over each edge's carriers at 300 K", "program": "The DFT code and BoltzTraP2 26.3.1"}, "notes": ["A carrier's mass is the harmonic mean over directions.", "The distance to the next band is the least at one k-point, among the states within 0.1 eV of the edge.", "A density-of-states mass is that of one band with both spins which would hold as many carriers.", "The moments are held in their order, which a real crystal may have lost at 300 K. Another order, even of nearly the same energy, can halve or double a heavy mass.", "These masses can depend strongly on the U, and with the same U two codes differed by a quarter in one of our tests. Real carriers in such a crystal may hop as small polarons, which are left out.", "The remaining notes are on the crystal's structure and ground state.", "In our tests on oxides of divalent Mn or Ni, the gap in r²SCAN with a U was mostly too narrow, by up to 1.8 eV.", "r²SCAN+U can choose the wrong magnetic order, or give one to a crystal that really has none."], "caution": "Some of these results are doubtful; see the notes after them.", "values": {"electron_mass_mₑ": 0.52, "electron_masses_by_direction_mₑ": {"along b": 0.43, "along a": 0.56, "along c": 0.61}, "electron_density_of_states_mass_mₑ": 0.48, "effective_density_of_conduction_states_at_300_K_per_cm3": 8.3e+18, "conduction_bottom_at": "Γ", "distance_to_the_next_conduction_band_of_its_spin_eV": 0.31, "distance_to_the_conduction_bottom_of_the_other_spin_eV": 0.01, "hole_mass_mₑ": 3.3, "hole_masses_by_direction_mₑ": {"along b": 1.3, "along a": 10, "along c": 37}, "hole_density_of_states_mass_mₑ": 3.5, "effective_density_of_valence_states_at_300_K_per_cm3": 1.7e+20, "valence_top_at": "Γ", "distance_to_the_next_valence_band_of_its_spin_eV": 0.0, "distance_to_the_valence_top_of_the_other_spin_eV": 0.64}, "structure": {"cell": {"a": 14.292, "b": 6.359, "c": 7.527}, "sites": [["Mg", "4c", 0.1855, 0.25, 0.0371], ["Ni", "4a", 0, 0, 0], ["Sn", "4c", 0.1183, 0.25, 0.6412], ["P", "4c", 0.3102, 0.25, 0.6257], ["P", "4c", 0.428, 0.25, 0.145], ["O", "4c", 0.0654, 0.25, 0.8822], ["O", "4c", 0.2339, 0.25, 0.4767], ["O", "4c", 0.2503, 0.25, 0.7989], ["O", "4c", 0.4769, 0.25, 0.3247], ["O", "4c", 0.4989, 0.25, 0.9935], ["O", "8d", 0.133, 0.5454, 0.1138], ["O", "8d", 0.1392, 0.5636, 0.6248]], "relaxed_in": "r²SCAN+U (U = 2.4 eV on Ni)", "starting_structure": "a calculated one from the Materials Project"}, "ground_state": {"method": "r²SCAN+U", "program": "dft", "energy_above_hull_meV_per_atom": 73, "magnetic_order": "ferromagnetic", "kind_of_order_is_decided_in_this_method": false}, "notes_on_the_results": {"notes": ["The remaining notes are on the crystal's structure and ground state.", "The magnetic order is undecided, since the lowest states are too close to rank with confidence."], "on_the_method": {"known_error": "We have no test on magnets or on bands as narrow as its holes', whose masses depend strongly on the functional and the U, and whose real carriers often hop as small polarons."}}, "run_times": {"this_property": ["r²SCAN+U single point with band energies, 8 runs (56 atoms, 60 k-points, spin-polarised): from 44 s (bands at 24 k-points) to 6.4 min (bands at 135 k-points) on 16 vCPUs, summing to 31 min.", "BoltzTraP2, band interpolation and Boltzmann transport (56 atoms, 8 bands, 401 irreducible k-points): 8 s on 4 vCPUs (AMD EPYC).", "Together these used 8.3 vCPU-hours."]}}